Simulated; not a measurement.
{"formula": "CuInO2", "space_group": "R-3m", "property": "effective masses", "method": {"name": "r²SCAN without spin–orbit coupling or phonons, as the bare bands' conductivity masses, averaged over each edge's carriers at 300 K", "program": "The DFT code and BoltzTraP2 26.3.1"}, "notes": ["A carrier's mass is the harmonic mean over directions.", "The distance to the next band is the least at one k-point, among the states within 0.1 eV of the edge.", "Coordinates of k are in the reciprocal axes of the conventional cell.", "The remaining notes are on the crystal's structure and ground state.", "r²SCAN binds monovalent Cu in oxides too weakly against divalent Cu and the metal, by about 0.1 eV for each Cu atom in our test against measurement. So it makes Cu₂O unstable against CuO and Cu, though the real one is stable.", "r²SCAN puts Cu's and Ag's filled d levels too high, so such a compound's gap is typically 0.8 to 1.5 eV too narrow, and can close."], "caution": "Some of these results are doubtful; see the notes after them.", "values": {"electron_mass_mₑ": 0.51, "electron_masses_by_direction_mₑ": {"in the ab plane": 0.48, "along c": 0.58}, "electron_density_of_states_mass_mₑ": 0.51, "effective_density_of_conduction_states_at_300_K_per_cm3": 9.1e+18, "conduction_bottom_at": "Γ", "distance_to_the_next_conduction_band_eV": 3.65, "hole_mass_mₑ": 2.7, "hole_masses_by_direction_mₑ": {"in the ab plane": 2.0, "along c": 11}, "hole_density_of_states_mass_mₑ": 13, "effective_density_of_valence_states_at_300_K_per_cm3": 1.2e+21, "valence_top_at": "near k = (0.28, 0.37, 0.87)", "distance_to_the_next_valence_band_eV": 0.31}, "structure": {"cell": {"a": 3.307, "c": 17.317}, "sites": [["Cu", "3a", 0, 0, 0], ["In", "3b", 0, 0, 0.5], ["O", "6c", 0, 0, 0.1056]], "relaxed_in": "r²SCAN", "starting_structure": "a measured one from the Crystallography Open Database"}, "ground_state": {"method": "r²SCAN", "program": "dft", "energy_above_hull_meV_per_atom": 21, "magnetic_order": "none"}, "notes_on_the_results": {"notes": ["The gap of these bands, 0.68 eV, is well under HSE06's with spin–orbit coupling, 1.68, so their edges may be other states than the real ones, or have other shapes."], "on_the_method": {"known_error": "These bands' gap is far from HSE06's, which our tests don't cover, and a light band's mass can then be off by a factor of two or more."}}, "run_times": {"this_property": ["r²SCAN single point with band energies, 6 runs (4 atoms, 500 k-points): from 5 s (bands at 1 k-point) to 11 s (bands at 320 k-points) on 4 vCPUs, summing to 51 s.", "BoltzTraP2, band interpolation and Boltzmann transport (4 atoms, 3 bands, 642 irreducible k-points): 11 s on 4 vCPUs (AMD EPYC).", "Together these used 4.1 vCPU-minutes."]}}